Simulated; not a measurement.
{"formula": "BaCo3O6", "space_group": "C2/m", "property": "band gap", "method": {"name": "HSE06, without phonons or spin–orbit coupling", "program": "dft", "known_error": "In our tests on 44 magnetic insulators of 3d metals, HSE06 missed the measured gap, mostly an edge of absorption, by 0.7 eV on average, and was usually too wide."}, "notes": ["Whether the gap is direct is judged in the zone of the magnetic cell, which is twice as large as the crystal's primitive cell and folds its bands.", "Excitations within a partly filled d shell can absorb light far below this gap.", "The remaining notes are on the crystal's structure and ground state.", "r²SCAN+U can choose the wrong magnetic order, or give one to a crystal that really has none."], "structure": {"cell": {"a": 4.897, "b": 8.451, "c": 6.326, "beta": 103.55}, "sites": [["Ba", "2a", 0, 0, 0], ["Co", "2d", 0, 0.5, 0.5], ["Co", "4h", 0, 0.1674, 0.5], ["O", "4i", 0.2199, 0, 0.6576], ["O", "8j", 0.2128, 0.3347, 0.6595]], "relaxed_in": "r²SCAN+U (U = 2.3 eV on Co)", "starting_structure": "a guess, made by putting other elements into another crystal's structure, and relaxing or resizing it with learned potentials"}, "values": {"band_gap_eV": 2.71, "gap_type": "indirect", "least_direct_gap_eV": 2.76, "sizes_of_the_largest_moments_within_atomic_spheres_μB": {"Co": 1.04}}, "ground_state": {"method": "r²SCAN+U", "program": "dft", "energy_above_hull_meV_per_atom": 0, "band_gap_eV": 1.63, "magnetic_order": "antiferromagnetic"}, "run_times": {"this_property": ["HSE06 single point with band energies (20 atoms, 45 k-points, bands at 9 k-points, spin-polarised): 86 s on 16 vCPUs (AMD EPYC)."]}}